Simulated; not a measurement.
{"formula": "In0.75Ga0.25Se", "space_group": "P6_3/mmc", "property": "random alloy", "of": {"alloy": "In1-xGaxSe", "x": 0.25}, "method": {"name": "r²SCAN+rVV10 on a special quasirandom cell of 96 atoms, at 0 K and without the entropy of mixing; the gap is HSE06's without spin–orbit coupling, self-consistent on one k-point, plus what a dense mesh adds in the end members, and with degenerate band edges averaged", "program": "The DFT code, and icet 4.0 for the arrangement", "known_error": "In our tests on 150 semiconductors to which it gave 1 to 4 eV, HSE06 missed the measured gap by 0.3 eV on average, and was up to about 1 eV too narrow in ionic ones; in 15 alloys, mostly of tetrahedral semiconductors, its bowing was 0.2 eV off on average."}, "notes": ["The gap with spin–orbit coupling is HSE06's, less the 0.02 eV that the coupling takes from the end members' gaps in r²SCAN+rVV10, in proportion.", "The distances are means over each shared site's 4 nearest atoms.", "The formation energy is relative to α-Ga, fcc In and trigonal Se.", "Our list of phases has no other structure of this formula, so none was compared."], "values": {"band_gap_eV": 1.33, "band_gap_with_spin_orbit_eV": 1.31, "gap_type": "direct", "valence_top_at": "Γ", "conduction_bottom_at": "Γ", "bowing_at_this_x_eV": 0.23, "end_members_gaps_in_this_structure_eV": {"InSe": 1.2, "GaSe": 1.88}, "mixing_energy_meV_per_atom": 9.8, "interaction_parameter_eV_per_shared_site": 0.104, "formation_energy_eV_per_atom": -0.65, "density_g_per_cm3": 5.35, "volume_Å3_per_atom": 28.31, "volume_above_vegards_law_percent": 0.2, "mean_nearest_neighbour_distances_Å": {"In–In": 2.77, "In–Ga": 2.63, "In–Se": 2.64, "Ga–Ga": 2.49, "Ga–Se": 2.47}}, "structure": {"cell": {"a": 3.948, "c": 16.778}, "sites": [[{"In": 0.75, "Ga": 0.25}, "4f", "1/3", "2/3", 0.1696], ["Se", "4f", "1/3", "2/3", 0.5956]], "relaxed_in": "r²SCAN+rVV10", "starting_structure": "one between the relaxed InSe and GaSe, both begun in the structure of InSe, which is a calculated one from the Materials Project"}, "ground_state": {"method": "r²SCAN+rVV10", "program": "dft", "energy_above_hull_meV_per_atom": 10}, "notes_on_the_results": {"notes": ["The structure is the supercell's average, in InSe's symmetry, and the atoms lie up to 0.20 Å from its sites. A learned potential took the relaxation's first steps, and DFT finished it."]}, "run_times": {"this_property": ["r²SCAN+rVV10 single point, 5 runs (8 atoms): from 8 s (72 k-points, spin-polarised) to 13 s (96 k-points) on 4 vCPUs, summing to 48 s.", "r²SCAN+rVV10 relaxation, 5 runs (8 atoms): from 10 s (72 k-points, 3 steps) to 24 s (243 k-points, 4 steps) on 4 vCPUs, summing to 79 s.", "r²SCAN+rVV10 relaxation, 2 runs: 9 s (8 atoms, 300 k-points, 5 steps) and 2.5 min (96 atoms, 2×2×2 k-mesh, 6 steps) on 16 vCPUs (AMD EPYC).", "r²SCAN+rVV10 single point with band energies, 6 runs (8 atoms): from 5 s (12 k-points, bands at 3 k-points) to 11 s (72 k-points, bands at 56 k-points) on 4 vCPUs, summing to 46 s.", "r²SCAN+rVV10 single point with band energies (96 atoms, 1 k-point, bands at 1 k-point): 31 s on 16 vCPUs (AMD EPYC).", "The learned potential PET-MAD, first guess at the structure, which DFT may not use (8 atoms): 13 s on 4 vCPUs (AMD EPYC).", "The learned potential PET-MAD, relaxations of the shaken end members, with the choice of their supercell (96 atoms): 41 s on 4 vCPUs (AMD EPYC).", "HSE06 single point with band energies, 4 runs (8 atoms, bands at 3 k-points): from 17 s (98 k-points) to 26 s (12 k-points) on 16 vCPUs (AMD EPYC), summing to 82 s.", "icet and the learned potential PET-MAD, search for a special quasirandom structure, and its relaxation to start DFT from (96 atoms): 38 s on 4 vCPUs (AMD EPYC).", "r²SCAN+rVV10+SOC single point with band energies, 2 runs (8 atoms, 12 k-points, bands at 3 k-points): 12 to 14 s each on 4 vCPUs (AMD EPYC).", "HSE06 single point with unfolded bands (96 atoms, 1 k-point, bands at 1 k-point): 27 min on 32 vCPUs (AMD EPYC).", "Together these used 16 vCPU-hours.", "Its runs, timed or not, include those on its pure end members."]}}